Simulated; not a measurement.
{"formula": "RuRh5Pt2", "space_group": "I4/mmm", "property": "orbital make-up of the electronic states", "method": {"name": "r²SCAN, with Löwdin's projections of the states", "program": "our DFT code", "known_error": "In our tests on 61 crystals, our DFT code and VASP agreed within 0.05 eV on a centre and 1 point on a share nine times in ten, but another choice of orbitals often changes a share by 10 to 60% of itself, and typically moves a centre by 0.1 eV, or by 0.3 for an early metal's d and 0.7 for a metal's p."}, "notes": ["Our DFT code projects the states on free atoms' orbitals, made orthogonal by Löwdin's method, and our own script averages over energy, so counts and shares are approximate.", "A shell's centre is the mean energy of the middle 80% of its filled states, over all its element's atoms, and its marks are the means around their 10% and 90% points. Its count includes its share of the bonds, so a formally empty shell has one too.", "Energies are from the Fermi level, and states are counted down to −12 eV. A shell may have gaps between its marks, so its centre is a mean and needn't be a level. Weight in a distant band can pull a mark far out, and the centre too.", "Densities of states are of both spins, and are converged to about 5%, except beside narrow peaks and in dips. Those at the Fermi level are averaged over about 0.1 eV, so beside a steep edge they take in its tail.", "The rest of the states lies in shells that aren't named, such as most elements' outer s, or in no orbital, as between the atoms. Most metals' empty p shells aren't projected on, so their neighbours' counts and shares take in part of that weight.", "These states are calculated without spin–orbit coupling, which would split Pt 5d."], "structure": {"cell": {"a": 3.823, "c": 15.414}, "sites": [["Ru", "2a", 0, 0, 0], ["Rh", "2b", 0, 0, 0.5], ["Rh", "8g", 0, 0.5, 0.1196], ["Pt", "4e", 0, 0, 0.2516]], "relaxed_in": "r²SCAN", "starting_structure": "a calculated one from the Alexandria database"}, "values": {"filled_shells": {"Ru 4d": {"electrons_per_atom": 7.1, "centre_eV": -3.21, "lower_mark_eV": -5.7, "upper_mark_eV": -0.6}, "Rh 4d": {"electrons_per_atom": 8.1, "centre_eV": -3.14, "lower_mark_eV": -5.7, "upper_mark_eV": -0.7}, "Pt 5d": {"electrons_per_atom": 8.9, "centre_eV": -3.75, "lower_mark_eV": -6.1, "upper_mark_eV": -1.0}}, "states_at_the_fermi_level_per_eV_per_atom": 1.1, "mean_states_per_eV_per_atom_in_ranges_from_the_fermi_level": {"−1.5 to 0 eV": 1.19, "−0.3 to 0 eV": 1.12, "0 to 0.3 eV": 1.24, "0 to 1.5 eV": 1.02}, "shares_at_the_fermi_level_percent": {"Rh 4d": 61, "Pt 5d": 18, "Ru 4d": 16, "the rest": 5}, "states_at_the_fermi_level_per_eV_per_atom_of_its_element": {"Ru 4d": 1.39, "Rh 4d": 1.07, "Pt 5d": 0.79}}, "ground_state": {"method": "r²SCAN", "program": "our DFT code", "energy_above_hull_meV_per_atom": 8, "magnetic_order": "none"}, "notes_on_the_results": {"notes": ["Within 1.5 eV of the Fermi level the density of states, per eV and atom and averaged over about 0.1 eV, is highest (1.75) at +0.50 eV. Within 1.5 eV of the Fermi level it is lowest (0.24) at the upper end of that range."]}, "run_times": {"this_property": ["Our DFT code, r²SCAN single point with density of states (8 atoms, 10×10×10 k-mesh, 18×18×18 k-mesh for the density of states): 28 s on 16 vCPUs (AMD EPYC)."]}}